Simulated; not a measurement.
{"formula": "Cs2KMnF6", "space_group": "I4/mmm", "property": "electronic permittivity and Born charges", "method": {"name": "HSE06 perturbation theory, with the ions held, on the structure from r²SCAN+U (U = 1.7 eV on Mn), in its magnetic order", "program": "dft", "known_error": "In our tests of HSE06 on 15 magnetic insulators, beside four in which it gave no value or didn't finish, the electronic permittivity was typically 6% from the measured one, and no crystal's mean error was much over 10%, except in two compounds of Eu, whose values were 20 and 51% too high."}, "notes": ["The indices and the reflectance, at normal incidence, hold well below the gap and above the vibrations, and the polarisability is by Clausius and Mossotti's relation. A single permittivity is a mean over directions, and the single index and the reflectance follow from the mean electronic permittivity. The principal indices are listed lowest first, and the birefringence is their spread.", "Tensors have x along a and y in the plane of a and b, and a Born tensor is that of the atom at its site's listed position, with a row for each direction of the field. An element's sites are numbered in the structure's order.", "The structure's stability wasn't tested in HSE06.", "The remaining notes are on the crystal's structure and ground state.", "In our tests on five chlorides and bromides, the gap in r²SCAN with a U was up to 1.5 eV too narrow. We have tested no fluoride, whose gap may be several eV too narrow.", "r²SCAN+U can choose the wrong magnetic order, or give one to a crystal that really has none.", "With a U, an order of the d orbitals can distort a crystal far more than it really does."], "caution": "The crystal's structure or ground state is in some doubt; see the notes after the results.", "values": {"electronic_permittivity": 2.25, "refractive_index": 1.5, "principal_refractive_indices": [1.479, 1.509, 1.509], "birefringence": 0.03, "reflectance_below_the_gap": 0.04, "electronic_polarisability_Å3_per_formula_unit": 12.9, "electronic_permittivity_tensor": [[2.28, 0, 0], [0, 2.28, 0], [0, 0, 2.19]], "born_charges_e": [{"site": "Cs", "mean": 1.33, "tensor": [[1.36, 0, 0], [0, 1.36, 0], [0, 0, 1.26]]}, {"site": "K", "mean": 1.3}, {"site": "Mn", "mean": 2.98, "tensor": [[3.08, 0, 0], [0, 3.08, 0], [0, 0, 2.79]]}, {"site": "F1", "mean": -1.22, "tensor": [[-1.06, 0, 0], [0, -1.06, 0], [0, 0, -1.53]]}, {"site": "F2", "mean": -1.12, "tensor": [[-1.24, -0.45, 0], [-0.45, -1.24, 0], [0, 0, -0.89]]}]}, "structure": {"cell": {"a": 6.293, "c": 9.332}, "sites": [["Cs", "4d", 0, 0.5, 0.25], ["K", "2a", 0, 0, 0], ["Mn", "2b", 0, 0, 0.5], ["F", "4e", 0, 0, 0.2743], ["F", "8h", 0.2893, 0.2893, 0]], "relaxed_in": "r²SCAN+U (U = 1.7 eV on Mn)", "starting_structure": "a calculated one from the Materials Project"}, "ground_state": {"method": "r²SCAN+U", "program": "dft", "energy_above_hull_meV_per_atom": 0, "magnetic_order": "ferromagnetic", "kind_of_order_is_decided_in_this_method": false}, "notes_on_the_results": {"notes": ["The remaining notes are on the crystal's structure and ground state.", "The crystal's relaxation began in space group Fm-3m with 10 atoms in the primitive cell, and didn't keep that symmetry.", "The magnetic order is undecided, since the lowest states are too close to rank with confidence."]}, "run_times": {"this_property": ["HSE06 single point (10 atoms, 3×3×3 k-mesh, spin-polarised): 40 s on 16 vCPUs (Intel Xeon).", "HSE06 DFPT permittivity and Born charges with their ground state (10 atoms, 3×3×3 k-mesh, further k-points of its own for the field's response, spin-polarised): 2.1 min on 16 vCPUs (Intel Xeon).", "Together these used 44 vCPU-minutes."]}}